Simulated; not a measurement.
{"formula": "Zr2Au3Al5", "space_group": "Cmc2_1", "property": "electric field gradients and quadrupole couplings", "method": {"name": "r²SCAN", "program": "dft", "known_error": "These runs use's own PAW data, which differ from the ground state's."}, "notes": ["The gradients are for atoms at rest. Vzz is the tensor's principal value of largest size. A coupling is the size of eQVzz/h, for the isotope's tabulated quadrupole moment Q (Stone, IAEA, INDC(NDS)-0833, 2021). A site's number counts its element's sites in the structure's order.", "Spin–orbit coupling is left out, which can move the gradients at and beside Au. In our tests it moved some heavy elements' by next to nothing, and Bi's in Bi₂Se₃ by over half."], "structure": {"cell": {"a": 4.242, "b": 24.465, "c": 6.789}, "sites": [["Zr", "4a", 0, 0.0178, 0], ["Zr", "4a", 0, 0.3252, 0.0091], ["Au", "4a", 0, 0.1073, 0.7441], ["Au", "4a", 0, 0.2762, 0.533], ["Au", "4a", 0, 0.4494, 0.7895], ["Al", "4a", 0, 0.1028, 0.3551], ["Al", "4a", 0, 0.2077, 0.8188], ["Al", "4a", 0, 0.2113, 0.2366], ["Al", "4a", 0, 0.3812, 0.4977], ["Al", "4a", 0, 0.449, 0.1747]], "relaxed_in": "r²SCAN", "starting_structure": "a calculated one from the Alexandria database"}, "values": {"sites": {"Zr1": {"Vzz_1e21_V_per_m2": -5.24, "asymmetry": 0.12, "isotope": "91Zr", "quadrupole_coupling_size_MHz": 22.3, "highest_NQR_line_MHz": 6.67}, "Zr2": {"Vzz_1e21_V_per_m2": 3.94, "asymmetry": 0.11, "isotope": "91Zr", "quadrupole_coupling_size_MHz": 16.8, "highest_NQR_line_MHz": 5.01}, "Au1": {"Vzz_1e21_V_per_m2": -17.7, "asymmetry": 0.56, "Vzz_axis": "towards a neighbouring Zr", "isotope": "197Au", "quadrupole_coupling_size_MHz": 234, "highest_NQR_line_MHz": 123}, "Au2": {"Vzz_1e21_V_per_m2": 8.25, "asymmetry": 0.0, "Vzz_axis": "at 58° to its shortest bond (to Al)", "isotope": "197Au", "quadrupole_coupling_size_MHz": 109, "highest_NQR_line_MHz": 54.5}, "Au3": {"Vzz_1e21_V_per_m2": 13.3, "asymmetry": 0.8, "Vzz_axis": "towards a neighbouring Al", "isotope": "197Au", "quadrupole_coupling_size_MHz": 176, "highest_NQR_line_MHz": 96.8}, "Al1": {"Vzz_1e21_V_per_m2": 3.27, "asymmetry": 0.26, "isotope": "27Al", "quadrupole_coupling_size_MHz": 11.6, "highest_NQR_line_MHz": 3.43}, "Al2": {"Vzz_1e21_V_per_m2": -1.3, "asymmetry": 0.4, "isotope": "27Al", "quadrupole_coupling_size_MHz": 4.61, "highest_NQR_line_MHz": 1.34}, "Al3": {"Vzz_1e21_V_per_m2": 1.95, "asymmetry": 0.2, "isotope": "27Al", "quadrupole_coupling_size_MHz": 6.9, "highest_NQR_line_MHz": 2.05}, "Al4": {"Vzz_1e21_V_per_m2": -1.82, "asymmetry": 0.07, "isotope": "27Al", "quadrupole_coupling_size_MHz": 6.44, "highest_NQR_line_MHz": 1.93}, "Al5": {"Vzz_1e21_V_per_m2": 1.13, "asymmetry": 0.57, "isotope": "27Al", "quadrupole_coupling_size_MHz": 4.02, "highest_NQR_line_MHz": 1.14}}}, "ground_state": {"method": "r²SCAN", "program": "dft", "energy_above_hull_meV_per_atom": 18, "magnetic_order": "none"}, "notes_on_the_results": {"notes": ["By Löwdin's projections in the DFT code, Au1's d orbitals hold 9.49 electrons, and dxy + dx²−y² − (dxz + dyz)/2 − dz² is +0.02, with z along the axis of Vzz; Au2's d orbitals hold 9.49 electrons, and dxy + dx²−y² − (dxz + dyz)/2 − dz² is 0.00, with z along the axis of Vzz; Au3's d orbitals hold 9.48 electrons, and dxy + dx²−y² − (dxz + dyz)/2 − dz² is 0.00, with z along the axis of Vzz. These counts move charge from anions to cations, so they compare only between sites with like neighbours, and to about 0.03 electron. A positive imbalance makes Vzz more positive, but uneven p orbitals, which aren't counted, often outweigh it.", "The gradient at Au1, Au2 and Au3 is less sure than the known error says. Those of linear gold(I) were 11 to 38% too small, and those of square-planar gold(III) up to 1.9 mm/s off, most of all where the measured one is near zero.", "At Zr1, Zr2, Al1, Al2, Al3, Al4 and Al5, a coarser mesh of k-points may change the gradient by up to a quarter, or by 0.04 × 10²¹ V/m² where it is small."]}, "run_times": {"this_property": ["r²SCAN single point with electric field gradients (20 atoms, 560 k-points): 5.5 min on 4 vCPUs (Intel Xeon).", "r²SCAN single point with electric field gradients on a coarser k-mesh as a check (20 atoms, 288 k-points): 99 s on 4 vCPUs (Intel Xeon).", "r²SCAN single point (20 atoms, 288 k-points): 39 s on 16 vCPUs (Intel Xeon).", "Together these used 39 vCPU-minutes."]}}